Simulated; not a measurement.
{"formula": "BaTe4O9", "space_group": "C2/c", "property": "the electronic and static permittivities, Born charges and optical vibrations at Γ", "method": {"name": "the dielectric response, starting from the crystal as relaxed in HSEsol", "program": "our DFT code", "run_in": "HSEsol", "by_quantity": ["birefringence: HSEsol, of the electrons alone, at long wavelengths; in size", "refractive index: HSEsol, of the electrons alone, at long wavelengths"], "in_general": "Perturbation theory gives the electronic permittivity and, except in most magnets, the Born charges. Where it can't take the ground state's functional, another stands in. Harmonic vibrations give the ions' part. Against measurements, r²SCAN's electronic permittivity was typically 5% off (HSE06's 2%), at worst 31% high or 66% low, and the top frequency 3%. Across 120 crystals, r²SCAN's static permittivity was typically 4% off below 20, and 21% above. Our DFT code gives the electrons' response and force constants. A repeat uses VASP. Our own scripts take slopes where runs give only forces or Berry phases, impose symmetry and sum rules, find the modes, and apply Gonze and Lee's formulas.", "caveats": ["Those differ slightly, which adds to the error of any difference between the runs, and can by itself fail a check."]}, "caution": "Some of these results are doubtful; see the notes after them.", "values": {"electronic_permittivity": 3.94, "static_permittivity": null, "refractive_index": 1.986, "birefringence": 0.169, "lowest_optical_vibration_at_Γ_in_cm⁻¹": null, "highest_vibration_at_Γ_without_the_longitudinal_shift_in_cm⁻¹": null, "highest_vibration_at_Γ_with_the_longitudinal_shift_in_cm⁻¹": null}, "structure": {"cell": {"a": 19.467, "b": 4.49, "c": 23.011, "beta": 113.07}, "sites": [["Ba", "8f", 0.2093, 0.2122, 0.1598], ["Te", "8f", 0.0399, 0.3303, 0.6523], ["Te", "8f", 0.0838, 0.3487, 0.5094], ["Te", "8f", 0.1126, 0.1664, 0.2808], ["Te", "8f", 0.1973, 0.0125, 0.4507], ["O", "8f", 0.0063, 0.4953, 0.0563], ["O", "8f", 0.0604, 0.2736, 0.1816], ["O", "8f", 0.0911, 0.2237, 0.7458], ["O", "8f", 0.1133, 0.2601, 0.4355], ["O", "8f", 0.1263, 0.2701, 0.6403], ["O", "8f", 0.1364, 0.3062, 0.0318], ["O", "8f", 0.1677, 0.0639, 0.861], ["O", "8f", 0.203, 0.2315, 0.2759], ["O", "8f", 0.237, 0.1819, 0.5498]], "relaxed_in": "HSEsol", "starting_structure": "a measured one from the Crystallography Open Database"}, "notes_on_the_results": {"notes": ["Our DFT code calculated the response to a field by perturbation theory in HSEsol, for the relaxed crystal. The field's k-mesh was a little too coarse. So the response is corrected by two thirds of the change that r²SCAN shows from that mesh to a converged one, since HSE06's electronic permittivity changed by about that share in our tests. Uncorrected, its mean is 3.92.", "Electronic permittivity ε∞, with the ions held: 3.70 along b, and from 3.75 to 4.38 in the plane of a and c, with a mean of 3.94. Well below the gap and above the vibrations, the mean gives a refractive index of 1.986, and the birefringence is 0.169.", "Born charges in e, as means over directions, with their range over an element's sites: Ba +2.79, Te +4.19 to +4.25, O −2.64 to −1.77.", "The run for the vibrations at Γ was stopped at our time limit, so neither they nor the static permittivity are given."], "on_the_method": {"caveats": ["Our DFT code calculated the response to a field by perturbation theory in HSEsol, for the relaxed crystal. The field's k-mesh was a little too coarse. So the response is corrected by two thirds of the change that r²SCAN shows from that mesh to a converged one, since HSE06's electronic permittivity changed by about that share in our tests."]}}, "run_times": {"this_calculation": ["Our DFT code, HSEsol DFPT Γ-point phonons with their ground state, unfinished (56 atoms, 12 k-points): 10 h on 32 vCPUs (AMD EPYC).", "Our DFT code, HSEsol single point (56 atoms, 5 k-points): 9.6 min on 16 vCPUs (Intel Xeon).", "Our DFT code, HSEsol DFPT permittivity and Born charges with their ground state (56 atoms, 5 k-points): 27 min on 32 vCPUs (AMD EPYC).", "Our DFT code, r²SCAN DFPT permittivity and Born charges with their ground state (56 atoms, 5 k-points): 7.9 min on 16 vCPUs (Intel Xeon).", "Our DFT code, r²SCAN DFPT permittivity and Born charges with their ground state (56 atoms, 12 k-points, further k-points of its own for the field's response): 2.3 min on 16 vCPUs (Intel Xeon).", "Together these used 340 vCPU-hours."]}}